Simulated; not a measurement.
{"formula": "C9H19NO7", "space_group": "P1", "property": "band gap under pressure", "method": {"name": "r²SCAN+rVV10, from cells of slightly less and more volume with the shape and atoms relaxed, at 0 K", "program": "dft", "known_error": "In our tests of r²SCAN on nine mostly stiff crystals without moments, the gap's dE/d ln V was on average 1.0 eV from the measured one and its dE/dP 7 meV per GPa, though a soft crystal's error per GPa can be many times that."}, "notes": ["Its molecules, chains or layers are only weakly bound to one another, so the modulus, and any slope per GPa, is rough.", "The remaining notes are on the crystal's structure and ground state.", "In a crystal of molecules, the gap in r²SCAN+rVV10 was typically 35 to 45% narrower than by G₀W₀ in our tests."], "caution": "Some of these results are doubtful; see the notes after them.", "structure": {"cell": {"a": 6.147, "b": 6.681, "c": 7.371, "alpha": 95.43, "beta": 100.37, "gamma": 107.84}, "sites": [["C", "1a", 0, 0, 0], ["C", "1a", 0.0012, 0.3307, 0.4866], ["C", "1a", 0.0071, 0.6296, 0.9623], ["C", "1a", 0.1598, 0.0926, 0.8749], ["C", "1a", 0.1781, 0.5099, 0.4262], ["C", "1a", 0.5808, 0.1468, 0.4765], ["C", "1a", 0.6958, 0.7172, 0.0812], ["C", "1a", 0.7084, 0.718, 0.7528], ["C", "1a", 0.751, 0.313, 0.3947], ["H", "1a", 0.0196, 0.3724, 0.6377], ["H", "1a", 0.1024, 0.0149, 0.1401], ["H", "1a", 0.069, 0.0609, 0.7282], ["H", "1a", 0.1163, 0.6691, 0.1027], ["H", "1a", 0.1174, 0.6653, 0.8617], ["H", "1a", 0.1833, 0.1649, 0.4041], ["H", "1a", 0.217, 0.2661, 0.9208], ["H", "1a", 0.2773, 0.821, 0.4318], ["H", "1a", 0.4399, 0.0691, 0.7979], ["H", "1a", 0.5673, 0.1579, 0.1482], ["H", "1a", 0.6056, 0.5491, 0.7254], ["H", "1a", 0.5748, 0.8066, 0.0595], ["H", "1a", 0.6047, 0.5464, 0.0571], ["H", "1a", 0.5966, 0.8168, 0.7423], ["H", "1a", 0.7262, 0.465, 0.4362], ["H", "1a", 0.8029, 0.7665, 0.2227], ["H", "1a", 0.8231, 0.7519, 0.6549], ["H", "1a", 0.8939, 0.4641, 0.9344], ["H", "1a", 0.8764, 0.086, 1.0075], ["O", "1a", 0.0374, 0.1355, 0.4459], ["O", "1a", 0.1567, 0.696, 0.4742], ["O", "1a", 0.3232, 0.4775, 0.3445], ["O", "1a", 0.3563, 0.0205, 0.8968], ["O", "1a", 0.4233, -0.0012, 0.3598], ["O", "1a", 0.6069, 0.1732, 0.6503], ["O", "1a", 0.7168, 0.2702, 0.1998], ["N", "1a", 0.8543, 0.7664, 0.9467]], "relaxed_in": "r²SCAN+rVV10", "starting_structure": "a measured one from the Crystallography Open Database"}, "values": {"gap_slope_with_pressure_meV_per_GPa": -11.3, "gap_slope_with_log_volume_eV": 0.21, "least_direct_gap_slope_with_log_volume_eV": 0.09, "hydrostatic_bulk_modulus_GPa": 18.8}, "ground_state": {"method": "r²SCAN+rVV10", "program": "dft", "energy_above_hull_meV_per_atom": 165, "band_gap_eV": 5.25, "magnetic_order": "none"}, "notes_on_the_results": {"notes": ["With 2% less and more volume (steps of 0.02 in ln V), and the shape and atoms relaxed, the pressure changes by +0.41 and −0.34 GPa, which is a bulk modulus of 18.8 GPa. Each 1% of volume changes a by 0.45%, b by 0.23% and c by 0.33%, and the angles too.", "The r²SCAN+rVV10 gap changes by −3 meV when squeezed and by +5 meV when stretched, so dE/d ln V is 0.21 eV and dE/dP is −11.3 meV per GPa.", "The least direct gap changes by −1 meV when squeezed and by +3 meV when stretched, so its dE/d ln V is 0.09 eV and its dE/dP is −4.9 meV per GPa. The two sides differ, so that slope is rough.", "A slope of under 1 eV in the volume is within the method's error, so even its sign is unsure."]}, "run_times": {"this_property": ["r²SCAN+rVV10 relaxation in a fixed cell, 11 runs (36 atoms, 144 k-points): from 39 s (1 step) to 2.5 min (12 steps) on 16 vCPUs (Intel Xeon), summing to 19 min.", "r²SCAN+rVV10 single point with band energies, 3 runs (36 atoms, 36 k-points): from 14 s (bands at 70 k-points) to 24 s (bands at 96 k-points) on 16 vCPUs (Intel Xeon), summing to 59 s.", "Together these used 5.3 vCPU-hours."]}}